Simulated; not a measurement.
{"film": "Ni2Si", "face": "δ-Ni₂Si(100)", "precursor": "Ni(iPr-dad)2", "co_reactants": ["SiH2Cl2"], "abbreviations": {"iPr-dad": "1,4-diisopropyl-1,4-diazabutadiene, C8H16N2"}, "about": "A calculated cycle of thermal atomic layer deposition (ALD), in growth on one face of the film itself, so it says nothing of nucleation on another material. Its values are calculated, and use a measurement only where they say so. The precursor and the process may never have been tried, and volatility wasn't calculated. * marks an adsorbed species, (g) a gas and (s) a solid. Formulas show which atoms are joined, and no multiple bonds.", "caveat": "In rev-vdW-DF2's tests of this slab with Cl, CO and an adatom, a finer k-mesh than the energies' moved an energy of adsorption by up to 0.007 eV (0.5%), a wider cell (where the site was the same) by 0.009 eV (0.7%), and more held layers by 0.07 eV (5.0%), where the percentages are of those energies' mean size. The film is taken to be this form of the crystal, though it may grow in another, or be amorphous.", "series": ["Thermal ALD on δ-Ni₂Si(100) with SiH2Cl2, in which the metal's precursor changes", "Thermal ALD on δ-Ni₂Si(100) from Ni(iPr-dad)2, in which the co-reactant changes", "Thermal ALD from Ni(iPr-dad)2 and SiH2Cl2, in which the film or its face changes"], "conditions": "Ni(iPr-dad)2 at 10 Pa for 2 s, then SiH2Cl2 at 100 Pa for 10 s, each followed by 5 s in vacuum.", "method": {"slab": "The slab was cut from the crystal at rev-vdW-DF2's lattice (a = 5.016, b = 3.715, c = 7.040 Å), and is 6.9 Å thick, with its lowest 44% of atoms held and Ni outermost. In rev-vdW-DF2 it had the lowest surface energy, by only 1 to 3%, of 57 endings of 9 low-index faces that aren't polar, each in its smallest cell, at chemical potentials midway between those of the film's equilibria with its two neighbouring solids.", "dft": "Plane-wave PAW DFT in our DFT code. Each adsorbed fragment and each step was calculated alone on a slab about 11 to 14 Å wide. Learned potentials proposed poses and paths, and rev-vdW-DF2 gave the structures and the adsorbates' harmonic vibrations. r²SCAN+rVV10, optB88-vdW and RPBE are single points on those. optB88-vdW is close kin to rev-vdW-DF2, so their agreement shows little. RPBE has no dispersion, and can leave a molecule unbound on those structures, which acts as a false barrier to its landing, so its kinetics means little for bulky precursors.", "network": "The steps were listed by rule: the loss of each ligand, the scissions of small fragments, chosen transfers of H and of ligands, and the ways to volatile products. A step outside that list may be faster. A metal complex or silane that any of our cycles doses is taken only in the pose in which it lands, even where a step makes it on the face. Some have a form that is lower by 0.2 to about 2 eV, so such a step can be far too slow. A larger ligand breaks down only by the one or two routes that a rough search with the learned potential PET-MAD found easiest, and takes H in one order. That choice matters: for one Ru precursor, adding other cycles' carbon fragments cut the growth 7 to 600 times, and the precursor's own deposition thousands of times.", "rates": "Harmonic transition-state theory, on the adsorbates' own modes less a saddle's lowest, with those under 50 cm⁻¹ raised to that, and ideal gases with their full entropy. There's no tunnelling, and equivalent paths count once. Diffusion and a molecule's landing in its adsorbed state are assumed to have no barrier. An atom joins or leaves a solid, with no barrier, as a bare adatom. On a flat face a lone one usually lies well above the solid, so the last ligand may leave more easily at a real step or island. A metal atom can also do so with one of the face's O, as at a kink, and in a further run with one halogen. Either can give etching, which may or may not be real. Where DFT's layers of a compound film's own elements, or of Al or Zn, gather into islands, atoms also pass straight between those and the solids, which can speed etching as well as growth, though a step's values are a lone adatom's. Other atoms first have to leave theirs.", "simulation": "Our own mean-field rate equations, with 15 sites a nm² and nothing fitted to measurements, ran from the clean face for up to 100 cycles. Residues can go on building up for thousands, so even a growth that isn't marked as still changing may later fall, or stop. By-products never return, one with a metal, Si or B but no C or H leaves no faster than its vapour pressure in that functional allows (where it isn't also a reactant, and the calculated solids and 100 Pa of O2 can make it up; RPBE's is often many powers of ten above the others', and can give false etching), and the face keeps its structure. In a cycle, residues stay on top and block the face, and a solid that their chemical potentials favour is only noted. The precursor was also run by itself, on the steps that all its cycles on this face share, and once more with its metal's carbides, nitrides, oxides and phosphides free to grow and one atomic layer of the film within reach. Any carbon of its own can also become graphite, with no barrier, in a third such run, and in no other. In those three its own O, and its N except on a nitride, are crowded as its other fragments are. No other solid has a surface of its own, so the model can miss the growth of an oxide that ends a real window. The cycles ended sooner only where they repeated exactly, or were very slow to integrate. Any others are marked as still changing if their deposit varied by over 5% plus 0.005 atoms a nm² in the last 30, unless they swing. A swing's mean can depend on the time steps. The metal and each calculated compound of the film's two elements can grow, with no barrier to nucleation or to mixing, though a bare metal atom reaches a compound only through its pure solid, and one atomic layer of the earlier film can react in each cycle, or in the whole of a reactant's run by itself. Many windows rest on that depth. Si or B that nothing takes up stays adsorbed, so its dose limits itself by assumption. Bare foreign adatoms that are under 1e-20 a site name no solid, unless the face also holds islands of them, or bare carbon chains.", "crowding": "A fragment's binding weakens as in DFT's layers of it, or of one with the same two or more atoms other than H, and steeply beyond the densest, which a small cell can make too sharp for a large ligand. Any other, and NH3, is raised by the layer's spreading pressure times its van der Waals footprint, and if it's volatile by at most its binding. Any attraction in DFT's layers is left out, unless single atoms gather into islands. A gas with a calculated vapour pressure counts as volatile above 1e-4 Pa, a sharp switch that can itself start or stop the growth. Only this cycle's own layers lend their curves, so another cycle on this face may crowd the same fragment differently. A molecule that may lie on top of the layer takes almost no room, so one that evaporates slowly can pile up past a layer. A metal complex's saddle is raised as its reactants are, and any other by the mean of its two sides. There are no hydrogen bonds between unlike species, so NH3 and H2O are hindered too much. In 5678 of our rev-vdW-DF2 calculations of a fragment or a saddle in a layer of another, made after this rule was chosen, the mean rise was 0.52 eV, and 0.80 eV by this rule, whose mean error was 0.50 eV (77% of the rises' mean size). 40% of those layers were of O, CO, Cl or F, and 75% on pure metals. A full layer can jam, since a step's products need their whole size in it, which can give a false lack of growth. Growth can be very sensitive to those sizes: making one residue 7% smaller cut one cycle's a hundredfold, and giving fragments that differ only in H their own sizes, in place of one, moved some onsets by over 200 K, in several functionals alike. The model also assumes that H crowds only H, that bare metal atoms crowd only each other, that a co-reactant's own O, N, halogen, Si, B, Al or Zn species crowd only each other (but for O beside a halide or oxide precursor), and that all the rest crowd each other. In DFT's layers those groups do crowd each other. The assumption stands in for a real layer's defects and for reactions on top of it, so the groups' amounts can add up to more than a real face holds. One further run has a single group. Where a layer was calculated in two cells, and its lone fragment binds more strongly in the wider one than in the narrower, that gain is left out, as is any smaller repulsion."}, "checks_against_measurements": ["This model missed our pass mark against published processes (70% of each outcome right, and temperatures within 50 K, better than guessing their median and 75% in order). So did an earlier version, whose cases guided its changes. It ran at its own doses, on flat faces, and is fitted to no case, but wasn't built blind to any. Growth counted, self-limited or not, at any temperature that the paper tried, unless one foreign solid stayed favoured. The figures are rev-vdW-DF2's. Its new cases are too few for a pass. Of 6 processes that grew the metal, it grew it in 3, but all of those are just old cases with one more dose. In 6 that grew an oxide or a nitride, it grew no metal, but nothing else either. For 7 precursors, its temperatures of decomposition were a mean 219 K from the published ones (42% of the absolute temperature; +162 K with its sign), or 120 K (23%; +40 K) if their carbon can become graphite, against 85 K for guessing their median. Many of the published ones are only upper bounds, and one is disputed. On the old cases, which are no test of the changes, it grew the metal in 19 of the 24 that did (RPBE in 4, and rev-vdW-DF2 in 2 if every adsorbate crowds every other), and wrongly in 3 of the 11 that didn't. It was off by 78 K (16%; +58 K) in 18 lowest reported temperatures of growth, against 47 K for guessing, and by 267 K (50%; +255 K) in 8 of decomposition, or 126 K (24%; +37 K) with graphite, against 86 K. Temperatures outside 50 to 650 °C count as those ends, and without graphite 9 of the 15 precursors didn't decompose below 650 °C. Most of the processes that grew the metal burn the ligands of Ru, Rh or Ir, and none confirms the model's growth from a chloride, or of a silicide or an aluminide.", "Against the tabulated enthalpies of 26 whole reactions of 12 precursors (halides, carbonyls and RuO₄), for each molecule of precursor, the mean absolute error was 1.57 eV (47% of the mean size) in rev-vdW-DF2, 1.59 (47%) in r²SCAN+rVV10, 1.94 (57%) in optB88-vdW and 1.76 (52%) in RPBE. Every one was too far uphill in every method, so the methods' spread doesn't show this error. VASP repeated three of them in all but RPBE, and was a further 0.05 to 0.36 eV uphill (2% to 13% of the error). In rev-vdW-DF2, 93 differences between them of over 0.3 eV (5.1 on average) were 15% off, and 95% had the right sign. So rev-vdW-DF2 missed our pass mark (0.5 eV and 15%). For 3 that burn two precursors' ligands, the mean absolute error was 5.53 eV (8.9% of the mean size) in rev-vdW-DF2, 4.46 (7.1%) in r²SCAN+rVV10, 5.67 (9.1%) in optB88-vdW and 4.88 (7.8%) in RPBE. So rev-vdW-DF2 missed our pass mark (the same).", "Against 15 barriers of small molecules on Ru, Rh, Ir and NiAl, derived from measurements (three are those of functionals that match molecular beams, one of them RPBE), the mean absolute error was 0.41 eV (46% of the mean size) in rev-vdW-DF2, 0.50 (55%) in r²SCAN+rVV10, 0.35 (39%) in optB88-vdW and 0.16 (18%) in RPBE. On average rev-vdW-DF2 put the 7 from the gas 0.56 eV (77%) too low, the 5 splittings on the surface 0.29 eV (31%) too low and the 3 recombinations 0.28 eV (22%) too high. In rev-vdW-DF2, 29 differences between them of over 0.2 eV (0.87 on average) were 58% off, and 86% had the right sign. So rev-vdW-DF2 missed our pass mark (0.2 eV and 25%, with differences under 50% off and 85% right in sign). RPBE met it. Trends between faces are barely tested. No measured case had a halogen, a precursor or a large ligand, or was on Mo or a silicide.", "Against 9 binding energies of H, O and small molecules on Ru, Rh and Ir, derived from measurements, the mean absolute error was 0.33 eV (29% of the mean size) in rev-vdW-DF2, 0.49 (43%) in r²SCAN+rVV10, 0.33 (29%) in optB88-vdW and 0.29 (25%) in RPBE. In rev-vdW-DF2, all of them were too strong. RPBE's error is mostly that of NH₃ and two alkanes, which it binds too weakly or not at all. In rev-vdW-DF2, 7 differences between them of over 0.2 eV (0.61 on average) were 25% off, and 100% had the right sign. So rev-vdW-DF2 missed our pass mark (0.2 eV and 25%, with differences under 50% off and 85% right in sign). Trends between faces are barely tested. No measured case had a halogen, a precursor or a large ligand, or was on Mo or a compound."], "this_network": {"fragments": 86, "steps": {"with a saddle": 119, "dropped, since a fragment of theirs falls apart by itself": 1, "left out for want of a value": 1}, "layers": 18, "left_out": ["Ni(CH3CH(CH2)NCHCHNCH(CH3)CH3)* → Ni* + CH3CH(CH2)NCHCHNCH(CH3)CH3*"]}, "how_steps_are_given": "Each functional's list is the reaction energy and the barrier (electronic, in eV), and log10 of the rate constant per second at 200, 300 and 400 °C. All are for the bare face, and count from reactants that lie apart, so crowding changes them. A rate is the constant times each reactant's coverage, and a landing's is for one site at its dose's pressure. The bonds and the prefactor are rev-vdW-DF2's, and the prefactor goes with the electronic barrier at 300 °C. The lists of fastest steps rank only scissions, chosen transfers and desorption, and not additions or most other reverse steps, which may be faster.", "cycle": {"simulation": "rev-vdW-DF2's at 300 °C", "outcome": "self-limited growth, off the film's composition; a dose converts or removes nearly all of the main solid within reach, so the amounts may depend on that assumed depth", "its last cycle's balance for each Ni atom, to two figures, without traces but with side reactions, which an endless supply of gas can make huge": "Ni(iPr-dad)2(g) + 20000 SiH2Cl2(g) → 0.93 NiSi2(s) + 0.07 NiSi(s) + 0.41 iPr-dad(g) + 3.8 SiHCl3(g) + 1.5 CH3CHCH2(g) + 1.4 CH2CCH2(g) + 20000 SiCl2(g) + 0.42 C2H4(g) + 3.2 HCN(g) + 20000 H2(g) + 0.051 HCl(g)", "route": "One closed route along that cycle's net flows, for one unit of NiSi2. Others run beside it, so its net reaction needn't be the balance.", "net": {"reaction": "Ni(iPr-dad)2(g) + 6 SiH2Cl2(g) → NiSi2(s) + iPr-dad(g) + 4 SiHCl3(g) + CH3CHCH2(g) + CH2CCH2(g) + 2 HCN(g) + 6 H2(g)", "electronic energy, and free energy at 200, 300 and 400 °C with each gas at 1 bar, in eV": {"rev-vdW-DF2": [4.93, -1.45, -2.57, -3.71], "r²SCAN+rVV10": [5.46, -0.92, -2.04, -3.17], "optB88-vdW": [5.19, -1.19, -2.32, -3.45], "RPBE": [3.41, -2.97, -4.1, -5.23]}, "agreement": "The functionals agree on the sign at 300 °C, where they differ by up to 2.06 eV, or 75% of its mean size.", "by_other_methods": {"about": "Enthalpy at 298 K, partly from measurement. The gases and the solid's free atoms are in each method, in Gaussians, with rev-vdW-DF2's vibrations. The atoms condense by their elements' measured enthalpies of sublimation (CRC Handbook, 2000), and a compound forms from its elements in rev-vdW-DF2. It has no spin–orbit coupling, whose lowering of a heavy atom would put deposition further downhill. No rate or simulation uses it. Against the tabulated enthalpies of 12 reductions of gaseous halides and oxides by H₂, the mean absolute error was 0.46 eV (20% of the mean size) in ωB97M-V, 0.55 (23%) in ωB97M(2) and 0.35 (15%) in CCSD(T). So ωB97M-V missed our pass mark (0.5 eV and 15%). On the 26 reactions by which the slabs' methods were checked, the mean absolute error was 0.72 eV (21% of the mean size) in ωB97M-V, 0.85 (25%) in ωB97M(2) and 0.32 (9.4%) in CCSD(T). On the 3 that burn ligands, the mean absolute error was 1.68 eV (2.7% of the mean size) in ωB97M-V, 1.68 (2.7%) in ωB97M(2) and 0.32 (2.1%) in CCSD(T) (on the 1 that gave a value). No scored case had Rh or Ir. The double hybrid ωB97M(2) can break down on Ni and Co complexes: it gives 4.0 eV for Ni(CO)4 → Ni + 4 CO, over twice CCSD(T)'s 1.9. No scored case had Co.", "enthalpy_at_25_°C_eV": {"ωB97M-V": 3.44, "ωB97M(2)": 3.78}}}, "doses": [{"dose": "Ni(iPr-dad)2", "sum": "Ni(iPr-dad)2(g) + Si* → NiSi(s) + iPr-dad(g) + CH3CHCH2(g) + CH2CCH2(g) + 2 HCN(g) + 2 H2(g)", "steps": [{"step": "Ni(iPr-dad)2(g) → Ni(iPr-dad)2*", "rev-vdW-DF2": [-2.17, 0.0, 3.6, 3.6, 3.6], "r²SCAN+rVV10": [-2.9, 0.0, 3.6, 3.6, 3.6], "optB88-vdW": [-2.31, 0.0, 3.6, 3.6, 3.6], "RPBE": [0.31, 0.31, -6.8, -6.2, -5.7]}, {"step": "Ni(iPr-dad)2* → Ni(CH3CH(CH2)NCHCHNCH(CH3)CH3)(iPr-dad)* + H*", "rev-vdW-DF2": [-0.94, 0.95, 3.3, 4.9, 6.1], "r²SCAN+rVV10": [-0.75, 1.05, 2.3, 4.1, 5.4], "optB88-vdW": [-0.8, 1.01, 2.7, 4.4, 5.7], "RPBE": [-0.04, 0.89, 4.0, 5.5, 6.6], "bonds_at_the_saddle": "C–H 1.73 Å", "log10_prefactor": 13.3}, {"step": "Ni(CH3CH(CH2)NCHCHNCH(CH3)CH3)(iPr-dad)* → Ni(iPr-dad)* + CH3CH(CH2)NCHCHNCH(CH3)CH3*", "rev-vdW-DF2": [-0.7, 0.34, 10.0, 10.7, 11.2], "r²SCAN+rVV10": [-0.8, 0.44, 9.0, 9.8, 10.4], "optB88-vdW": [-0.5, 0.32, 10.3, 10.9, 11.4], "RPBE": [-0.93, 0.1, 12.6, 12.8, 13.0], "bonds_at_the_saddle": "Ni–N 3.01 Å", "log10_prefactor": 13.7}, {"step": "Ni(iPr-dad)* → Ni* + iPr-dad*", "rev-vdW-DF2": [0.12, 0.51, 7.6, 8.6, 9.3], "r²SCAN+rVV10": [0.15, 0.66, 6.0, 7.3, 8.2], "optB88-vdW": [0.07, 0.36, 9.1, 9.8, 10.3], "RPBE": [0.19, 0.19, 10.8, 11.2, 11.5], "bonds_at_the_saddle": "Ni–C 2.92 Å", "log10_prefactor": 13.0}, {"step": "CH3CH(CH2)NCHCHNCH(CH3)CH3* → CH3CH(CH3)NCHCHNC(CH2)CH3* + H*", "rev-vdW-DF2": [-0.37, 0.68, 6.7, 7.7, 8.4], "r²SCAN+rVV10": [-0.46, 0.56, 7.9, 8.7, 9.3], "optB88-vdW": [-0.23, 0.88, 4.6, 6.0, 6.9], "RPBE": [0.0, 1.08, 2.4, 4.1, 5.4], "bonds_at_the_saddle": "C–H 1.59 Å", "log10_prefactor": 13.7}, {"step": "iPr-dad* → iPr-dad(g)", "rev-vdW-DF2": [2.68, 2.68, -7.9, -3.1, 0.3], "r²SCAN+rVV10": [3.12, 3.12, -12.6, -7.0, -3.0], "optB88-vdW": [2.63, 2.63, -7.4, -2.7, 0.6], "RPBE": [0.35, 0.35, 13.0, 13.1, 13.1], "log10_prefactor": 20.4}, {"step": "CH3CH(CH3)NCHCHNC(CH2)CH3* → CH3CH(CH3)NCHCNC(CH2)CH3* + H*", "rev-vdW-DF2": [0.28, 0.87, 6.7, 8.1, 9.1], "r²SCAN+rVV10": [0.37, 0.99, 5.3, 7.0, 8.2], "optB88-vdW": [0.2, 0.81, 7.2, 8.6, 9.5], "RPBE": [-0.32, 0.27, 13.0, 13.1, 13.1], "bonds_at_the_saddle": "C–H 1.50 Å", "log10_prefactor": 15.7}, {"step": "CH3CH(CH3)NCHCNC(CH2)CH3* → CH3CH(CH2)NCHCNC(CH2)CH3* + H*", "rev-vdW-DF2": [0.44, 0.84, 4.1, 5.4, 6.4], "r²SCAN+rVV10": [0.38, 0.79, 4.7, 5.9, 6.7], "optB88-vdW": [0.63, 1.06, 1.7, 3.4, 4.7], "RPBE": [1.05, 1.42, -2.1, 0.3, 2.0], "bonds_at_the_saddle": "C–H 1.64 Å", "log10_prefactor": 12.8}, {"step": "CH3CH(CH2)NCHCNC(CH2)CH3* → CH3C(CH2)NCCHN* + CH3CHCH2*", "rev-vdW-DF2": [-0.38, 1.19, 2.1, 4.3, 5.8], "r²SCAN+rVV10": [-0.41, 1.2, 2.1, 4.2, 5.8], "optB88-vdW": [-0.46, 1.1, 3.1, 5.1, 6.5], "RPBE": [-0.77, 1.05, 3.6, 5.5, 6.9], "bonds_at_the_saddle": "N–C 2.20 Å", "log10_prefactor": 14.8}, {"step": "CH3C(CH2)NCCHN* → CH2C(CH2)NCCHN* + H*", "rev-vdW-DF2": [0.24, 0.72, 6.0, 7.2, 8.0], "r²SCAN+rVV10": [0.22, 0.69, 6.4, 7.5, 8.2], "optB88-vdW": [0.3, 0.81, 5.1, 6.4, 7.3], "RPBE": [0.36, 0.86, 4.6, 6.0, 6.9], "bonds_at_the_saddle": "C–H 1.61 Å", "log10_prefactor": 13.5}, {"step": "CH2C(CH2)NCCHN* → CH2C(CH2)NC* + HCN*", "rev-vdW-DF2": [0.23, 1.15, 2.3, 4.4, 5.8], "r²SCAN+rVV10": [0.15, 1.18, 2.0, 4.1, 5.6], "optB88-vdW": [0.29, 1.23, 1.5, 3.7, 5.3], "RPBE": [0.19, 1.16, 2.2, 4.3, 5.8], "bonds_at_the_saddle": "C–C 1.93 Å", "log10_prefactor": 14.5}, {"step": "CH2C(CH2)NC* → CH2CCH2* + CN*", "rev-vdW-DF2": [0.07, 1.39, -0.2, 2.3, 4.0], "r²SCAN+rVV10": [-0.02, 1.46, -1.0, 1.6, 3.5], "optB88-vdW": [0.11, 1.32, 0.5, 2.9, 4.5], "RPBE": [0.05, 1.3, 0.7, 3.1, 4.7], "bonds_at_the_saddle": "N–C 2.20 Å", "log10_prefactor": 14.5}, {"step": "CH3CHCH2* → CH3CHCH2(g)", "rev-vdW-DF2": [1.38, 1.38, 3.0, 5.4, 7.0], "r²SCAN+rVV10": [1.55, 1.55, 1.2, 3.9, 5.8], "optB88-vdW": [1.37, 1.37, 3.1, 5.5, 7.1], "RPBE": [0.62, 0.62, 11.1, 12.1, 12.7], "log10_prefactor": 17.5}, {"step": "CH2CCH2* → CH2CCH2(g)", "rev-vdW-DF2": [1.75, 1.75, -0.7, 2.4, 4.6], "r²SCAN+rVV10": [1.97, 1.97, -3.0, 0.5, 2.9], "optB88-vdW": [1.63, 1.63, 0.6, 3.5, 5.5], "RPBE": [0.88, 0.88, 8.6, 10.1, 11.1], "log10_prefactor": 17.8}, {"step": "CN* + H* → HCN*", "rev-vdW-DF2": [0.21, 0.71, 5.7, 7.1, 8.0], "r²SCAN+rVV10": [0.29, 0.7, 5.9, 7.2, 8.1], "optB88-vdW": [0.2, 0.74, 5.4, 6.8, 7.8], "RPBE": [0.25, 0.76, 5.3, 6.7, 7.7], "bonds_at_the_saddle": "C–H 1.58 Å", "log10_prefactor": 13.3}, {"step": "HCN* → HCN(g)", "times": "2", "rev-vdW-DF2": [1.32, 1.32, 2.8, 5.1, 6.8], "r²SCAN+rVV10": [1.52, 1.52, 0.7, 3.4, 5.3], "optB88-vdW": [1.23, 1.23, 3.7, 5.9, 7.4], "RPBE": [0.69, 0.69, 9.5, 10.6, 11.5], "log10_prefactor": 16.7}, {"step": "2 H* → H2*", "times": "2", "rev-vdW-DF2": [-0.04, 0.4, 9.3, 10.1, 10.7], "r²SCAN+rVV10": [-0.05, 0.37, 9.7, 10.4, 10.9], "optB88-vdW": [-0.09, 0.4, 9.4, 10.2, 10.7], "RPBE": [-0.01, 0.47, 8.7, 9.6, 10.2], "bonds_at_the_saddle": "H–H 1.59 Å", "log10_prefactor": 13.7}, {"step": "H2* → H2(g)", "times": "2", "rev-vdW-DF2": [0.58, 0.58, 9.0, 9.9, 10.6], "r²SCAN+rVV10": [0.73, 0.73, 7.4, 8.6, 9.5], "optB88-vdW": [0.52, 0.52, 9.7, 10.5, 11.1], "RPBE": [0.37, 0.37, 11.2, 11.7, 12.1], "log10_prefactor": 15.0}, {"step": "Ni* → Ni(s)", "reaction_energy_eV": {"rev-vdW-DF2": -0.06, "r²SCAN+rVV10": -0.2, "optB88-vdW": -0.02, "RPBE": 0.08}}, {"step": "1/2 Ni(s) + Si* → 1/2 NiSi2(s)", "times": "2", "reaction_energy_eV": {"rev-vdW-DF2": -0.05, "r²SCAN+rVV10": -0.16, "optB88-vdW": -0.03, "RPBE": 0.04}}, {"step": "NiSi2(s) → NiSi(s) + Si*", "reaction_energy_eV": {"rev-vdW-DF2": -0.44, "r²SCAN+rVV10": -0.28, "optB88-vdW": -0.45, "RPBE": -0.49}}]}, {"dose": "SiH2Cl2", "sum": "NiSi(s) + 6 SiH2Cl2(g) → NiSi2(s) + 4 SiHCl3(g) + 4 H2(g) + Si*", "steps": [{"step": "SiH2Cl2(g) → SiH2Cl2*", "times": "6", "rev-vdW-DF2": [-1.85, 0.0, 4.9, 4.9, 4.8], "r²SCAN+rVV10": [-2.15, 0.0, 4.9, 4.9, 4.8], "optB88-vdW": [-1.72, 0.0, 4.9, 4.9, 4.8], "RPBE": [-1.02, 0.0, 4.9, 4.9, 4.8]}, {"step": "SiH2Cl2* → SiHCl2* + H*, with no saddle by assumption", "times": "6", "note": "Many starts of SiH2Cl2* fell apart as they relaxed on the learned potential PET-MAD, so the simulation lets it split and rejoin with no saddle, beside any path that has one. DFT didn't test that.", "reaction_energy_eV": {"rev-vdW-DF2": -0.21, "r²SCAN+rVV10": -0.29, "optB88-vdW": -0.08, "RPBE": -0.07}}, {"step": "SiHCl2* → SiHCl* + Cl*", "times": "2", "rev-vdW-DF2": [-0.06, 0.22, 10.5, 10.9, 11.2], "r²SCAN+rVV10": [-0.02, 0.26, 10.1, 10.5, 10.9], "optB88-vdW": [-0.06, 0.24, 10.3, 10.7, 11.0], "RPBE": [-0.05, 0.22, 10.5, 10.9, 11.2], "bonds_at_the_saddle": "Cl–Si 2.51 Å", "log10_prefactor": 12.8}, {"step": "SiHCl2* → SiCl2* + H*", "times": "4", "rev-vdW-DF2": [0.21, 0.25, 11.1, 11.5, 11.8], "r²SCAN+rVV10": [0.3, 0.3, 10.5, 11.1, 11.4], "optB88-vdW": [0.22, 0.27, 10.9, 11.3, 11.7], "RPBE": [0.19, 0.25, 11.1, 11.5, 11.9], "bonds_at_the_saddle": "Si–H 2.29 Å", "log10_prefactor": 13.7}, {"step": "SiHCl* → SiCl* + H*", "times": "2", "rev-vdW-DF2": [0.13, 0.24, 11.1, 11.5, 11.8], "r²SCAN+rVV10": [0.31, 0.31, 10.4, 11.0, 11.4], "optB88-vdW": [0.12, 0.28, 10.7, 11.2, 11.5], "RPBE": [-0.11, 0.21, 11.4, 11.8, 12.0], "bonds_at_the_saddle": "Si–H 2.22 Å", "log10_prefactor": 13.6}, {"step": "SiCl* → Cl* + Si*", "times": "2", "rev-vdW-DF2": [-0.21, 0.32, 8.9, 9.5, 9.9], "r²SCAN+rVV10": [-0.26, 0.32, 9.0, 9.6, 10.0], "optB88-vdW": [-0.17, 0.35, 8.6, 9.2, 9.7], "RPBE": [0.03, 0.52, 6.8, 7.8, 8.4], "bonds_at_the_saddle": "Si–Cl 2.28 Å", "log10_prefactor": 12.3}, {"step": "SiCl2* + Cl* → SiCl3*", "times": "4", "rev-vdW-DF2": [0.22, 0.44, 7.8, 8.7, 9.2], "r²SCAN+rVV10": [0.31, 0.43, 7.9, 8.7, 9.3], "optB88-vdW": [0.08, 0.44, 7.7, 8.6, 9.2], "RPBE": [0.03, 0.42, 8.0, 8.8, 9.3], "bonds_at_the_saddle": "Si–Cl 2.92 Å", "log10_prefactor": 12.5}, {"step": "SiCl3* + H* → SiHCl3*, with no saddle by assumption", "times": "4", "note": "Many starts of SiHCl3* fell apart as they relaxed on the learned potential PET-MAD, so the simulation lets it split and rejoin with no saddle, beside any path that has one. DFT didn't test that.", "reaction_energy_eV": {"rev-vdW-DF2": 0.25, "r²SCAN+rVV10": 0.22, "optB88-vdW": 0.24, "RPBE": 0.23}}, {"step": "SiHCl3* → SiHCl3(g)", "times": "4", "rev-vdW-DF2": [1.57, 1.57, 0.3, 3.1, 5.0], "r²SCAN+rVV10": [1.81, 1.81, -2.3, 1.0, 3.2], "optB88-vdW": [1.52, 1.52, 0.9, 3.6, 5.4], "RPBE": [0.62, 0.62, 10.4, 11.4, 12.1], "log10_prefactor": 16.9}, {"step": "NiSi(s) + Si* → NiSi2(s)", "reaction_energy_eV": {"rev-vdW-DF2": 0.44, "r²SCAN+rVV10": 0.28, "optB88-vdW": 0.45, "RPBE": 0.49}}, {"step": "2 H* → H2*", "times": "4", "values": "as above"}, {"step": "H2* → H2(g)", "times": "4", "values": "as above"}]}]}, "competing_reactions": {"fastest_steps_of_each_reactant_and_ligand": {"Ni(iPr-dad)2*": [{"step": "Ni(iPr-dad)2* → Ni(CH3CH(CH2)NCHCHNCH(CH3)CH3)(iPr-dad)* + H*", "values": "as above"}, {"step": "Ni(iPr-dad)2* → Ni(iPr-dad)* + iPr-dad*", "rev-vdW-DF2": [-2.4, 1.0, 1.7, 3.7, 5.0], "r²SCAN+rVV10": [-2.36, 1.15, 0.1, 2.4, 3.9], "optB88-vdW": [-2.04, 0.97, 2.0, 3.9, 5.2], "RPBE": [-1.59, 1.26, -1.1, 1.3, 3.0], "bonds_at_the_saddle": "Ni–N 2.58 Å", "log10_prefactor": 12.4}, {"step": "Ni(iPr-dad)2* → Ni(iPr-dad)2(g)", "rev-vdW-DF2": [2.17, 2.17, -3.0, 1.0, 3.8], "r²SCAN+rVV10": [2.9, 2.9, -10.8, -5.4, -1.7], "optB88-vdW": [2.31, 2.31, -4.5, -0.2, 2.7], "RPBE": [-0.31, 0.0, 13.0, 13.1, 13.1], "log10_prefactor": 20.1}], "SiH2Cl2*": [{"step": "SiH2Cl2* → SiHCl2* + H*", "rev-vdW-DF2": [-0.21, 0.05, 12.6, 12.6, 12.7], "r²SCAN+rVV10": [-0.29, 0.08, 12.3, 12.4, 12.5], "optB88-vdW": [-0.08, 0.08, 12.3, 12.4, 12.5], "RPBE": [-0.07, 0.08, 12.3, 12.4, 12.5], "bonds_at_the_saddle": "Si–H 2.07 Å", "log10_prefactor": 13.1}, {"step": "SiH2Cl2* → SiH2Cl* + Cl*", "rev-vdW-DF2": [-0.55, 0.57, 6.9, 7.9, 8.6], "r²SCAN+rVV10": [-0.66, 0.66, 5.9, 7.1, 8.0], "optB88-vdW": [-0.45, 0.6, 6.6, 7.6, 8.4], "RPBE": [-0.37, 0.69, 5.6, 6.8, 7.7], "bonds_at_the_saddle": "Cl–Si 2.90 Å", "log10_prefactor": 12.9}, {"step": "SiH2Cl2* → SiH2Cl2(g)", "rev-vdW-DF2": [1.85, 1.85, -2.7, 0.7, 3.0], "r²SCAN+rVV10": [2.15, 2.15, -5.9, -2.0, 0.7], "optB88-vdW": [1.72, 1.72, -1.4, 1.7, 3.9], "RPBE": [1.02, 1.02, 6.1, 7.9, 9.2], "log10_prefactor": 16.9}], "iPr-dad*": [{"step": "iPr-dad* → CH3CH(CH2)NCHCHNCH(CH3)CH3* + H*", "rev-vdW-DF2": [0.76, 1.18, 0.9, 2.9, 4.3], "r²SCAN+rVV10": [0.81, 1.36, -1.0, 1.3, 2.9], "optB88-vdW": [0.74, 1.15, 1.2, 3.1, 4.5], "RPBE": [0.62, 1.18, 0.9, 2.9, 4.3], "bonds_at_the_saddle": "C–H 1.66 Å", "log10_prefactor": 13.2}, {"step": "iPr-dad* → iPr-dad(g)", "values": "as above"}]}, "the_precursor_alone": {"about": "One dose and purge of the precursor on the clean face at 400 °C, in rev-vdW-DF2's simulation.", "gases_given_off_less_taken_up_per_nm2": {"H2(g)": 11, "HCN(g)": 5.1, "Ni(iPr-dad)2(g)": -1.7, "CH3CHCH2(g)": 1.4, "CH2CCH2(g)": 1.3, "iPr-dad(g)": 0.88, "C2H2(g)": 0.14}, "left_on_each_nm2": {"C2*": 3.5, "Ni*": 0.1}, "one_of_its_routes": "12/7 Ni2Si(s) + Ni(iPr-dad)2(g) → 1/7 Ni31Si12(s) + 2 iPr-dad(g)", "steps": [{"step": "Ni(iPr-dad)2(g) → Ni(iPr-dad)2*", "values": "as above"}, {"step": "Ni(iPr-dad)2* → Ni(iPr-dad)* + iPr-dad*", "values": "as above"}, {"step": "Ni(iPr-dad)* → Ni* + iPr-dad*", "values": "as above"}, {"step": "iPr-dad* → iPr-dad(g)", "times": "2", "values": "as above"}, {"step": "Ni* → Ni(s)", "values": "as above"}, {"step": "31/7 Ni2Si(s) → 2/7 Ni31Si12(s) + Si*", "times": "0.3871", "reaction_energy_eV": {"rev-vdW-DF2": 0.79, "r²SCAN+rVV10": 0.94, "optB88-vdW": 0.69, "RPBE": 0.68}}, {"step": "Ni(s) + Si* → NiSi(s)", "reaction_energy_eV": {"rev-vdW-DF2": -0.54, "r²SCAN+rVV10": -0.59, "optB88-vdW": -0.5, "RPBE": -0.42}}, {"step": "31/19 NiSi(s) → 1/19 Ni31Si12(s) + Si*", "times": "0.6129", "reaction_energy_eV": {"rev-vdW-DF2": 0.09, "r²SCAN+rVV10": 0.13, "optB88-vdW": 0.09, "RPBE": -0.04}}]}, "by_thermodynamics": {"about": "Each reactant's most favourable overall reaction by itself or with the film, whatever its rate, among the calculated solids and this network's gases, by rev-vdW-DF2's free energy at 300 °C.", "Ni(iPr-dad)2": {"reaction": "15 Ni2Si(s) + Ni(iPr-dad)2(g) → Ni31Si12(s) + Si3N4(s) + 8 C(s) + 8 CH4(g)", "electronic energy, and free energy at 200, 300 and 400 °C with each gas at 1 bar, in eV": {"rev-vdW-DF2": [-9.31, -14.12, -14.98, -15.81], "r²SCAN+rVV10": [-10.13, -14.93, -15.79, -16.63], "optB88-vdW": [-10.22, -15.02, -15.88, -16.72], "RPBE": [-8.78, -13.59, -14.44, -15.28]}, "agreement": "The functionals agree on the sign at 300 °C, where they differ by up to 1.44 eV, or 9% of its mean size."}, "SiH2Cl2": {"reaction": "1/2 Ni2Si(s) + SiH2Cl2(g) → NiSi(s) + 1/2 SiCl4(g) + H2(g)", "electronic energy, and free energy at 200, 300 and 400 °C with each gas at 1 bar, in eV": {"rev-vdW-DF2": [-0.29, -0.46, -0.48, -0.51], "r²SCAN+rVV10": [-0.25, -0.42, -0.45, -0.48], "optB88-vdW": [-0.22, -0.4, -0.42, -0.45], "RPBE": [-0.11, -0.28, -0.31, -0.34]}, "agreement": "The functionals agree on the sign at 300 °C, where they differ by up to 0.17 eV, or 41% of its mean size."}}, "decomposition_in_the_gas": {"method": "Single points in Gaussian bases in our DFT code, on PBE0-D3(BJ) structures, for the single steps that a search with the learned potential OrbMol-v2 found likeliest. Saddles have transition-state theory's rates, and bonds that break without one a ceiling, from rejoining at every collision. The rates are for 10 Pa of the vapour in 100 Pa of N2, and are forward ones alone, so less is lost where the products rejoin. Surfaces, chains and routes of several steps aren't counted, and can be far faster. Against 5 measured rates of silanes' and aluminium alkyls' eliminations at high pressure, the rates were off by a mean factor of 18.1 in ωB97M-V, 19.8 in PBE0-D3(BJ) and 86.0 in r²SCAN-D4. As free-energy barriers, in ωB97M-V, 8 differences between them of over 0.2 eV (0.68 on average) were 29% off, and 100% had the right sign. So ωB97M-V missed our pass mark (tenfold, with differences under 50% off and 85% right in sign). No transition metal's rate was checked, nor the slowing at low pressure. These rates aren't in the simulation.", "Ni(iPr-dad)2": {"fastest_at_400_°C": "Ni(iPr-dad)2 → Ni(iPr-dad) + iPr-dad", "doubts": ["Some of these results are doubtful; see the notes after them."], "log10 of a ceiling on the calculated channels' forward rate per second at 200, 300 and 400 °C": {"ωB97M-V": [-4.8, -0.2, 3.0], "PBE0-D3(BJ)": [-4.6, -0.4, 2.6], "r²SCAN-D4": [-3.1, 0.8, 3.5], "ωB97M(2)": [-3.0, 1.3, 4.3]}, "notes_on_the_results": {"doubts": ["The fastest channel, Ni(iPr-dad)2 → Ni(iPr-dad) + iPr-dad, needs a change of spin, so its real rate may be lower by many powers of ten."]}}, "SiH2Cl2": {"fastest_at_400_°C": "SiH2Cl2 → SiHCl + HCl", "log10 of the calculated channels' forward rate per second at 200, 300 and 400 °C": {"ωB97M-V": [-18.9, -13.3, -9.4], "PBE0-D3(BJ)": [-17.4, -12.1, -8.4], "r²SCAN-D4": [-18.2, -12.7, -8.9], "ωB97M(2)": [-19.7, -14.0, -10.0], "CCSD(T)": [-19.3, -13.6, -9.7]}}}}, "simulated_growth": {"about": "Simulated every 25 °C. Growth is the metal's atoms a nm² in the last cycle, and counts from 0.15. It's unlimited, as in chemical vapour deposition, if it's over 30 or if a dose of the precursor by itself still deposits over a quarter as much after 200 to 1,900 s of it, on the shared steps, which lack any traps or routes that this cycle's add. That deposit may then still be changing, by tenfold or more. What one reactant deposits otherwise is named at about that share, and etching is a net loss of the metal. Such rates assume an endless supply of gas. Self-limited growth needn't be saturated, since the cycle may clear the residues that stop a reactant by itself. A window is where growth is self-limited, the metal's share of the deposit is within 9 at.% of the film's, the precursor doesn't go on depositing with its residues, and no foreign solid is named. One is named only if it's favoured at the end of every dose (in unlimited growth, of the precursor's), among the elements and the incomplete set of compounds, nearly all binary, that were calculated. The face also has to hold over one atom a nm² of each of its foreign elements, even if only in whole ligands, so a solid may be favoured within a window too. Of several, the one that gains most for each of its atoms is named, though another may be more stable. Where the cycles swing, and no solid passes that test in all of them, one that passes it in over half of them is named. Wherever growth passed those tests as self-limited, up to five cycles were also run with the precursor's dose 100 times as long, and likewise with that of any co-reactant with Al or Zn. The precursor's part of a deposit is its metal, and that co-reactant's is all the rest. Unless that part was then under 4.5 atoms a nm², or under 7.5 times the usual growth, whole runs followed with the dose 10 and 100 times as long, and one that swings gives its mean. A rise from one length to the next is steep if each usual dose's length adds over 0.15 atoms a nm², and over a quarter of the usual growth. Growth doesn't count as self-limited where that part passes 45 atoms a nm² (80 for the precursor on a metal, with a co-reactant of Si or B, or with one of Al or Zn where the precursor alone deposits under 0.15) with or after a steep rise, even if it then levels off. Where the hundredfold dose gave under 45, but over 13.5 and over 22.5 times the usual growth, a dose 1,000 times as long was run too, which counts only if its own rise is steep. All those runs start from the clean face, which a longer dose can poison sooner, so a rise can be missed. The amounts are given up to 400 °C, and not for the further runs. All four functionals put every checked deposition from a halide, a carbonyl or RuO4 too far uphill, by about half of its enthalpy's mean size, so a lack of growth, or etching, may be false even where they agree.", "doubt": "Any metal from the precursor by itself grows at this compound face's rates, though it would soon cover the face, so such growth may be false. At 250 to 275 °C in optB88-vdW the deposit rises in step with the precursor's dose, though the precursor alone deposits almost nothing. That run has only the shared steps, and may crowd the precursor's own O, N or Si differently, so either result may be false. The precursor's carbon has no sink in the model's main runs, so any that stays shuts the face, and limits the growth by assumption. A lack of deposition by the precursor alone, or a window's upper end, is therefore no sign that it's stable. In the other limit, if its carbon can also become graphite with no barrier, which may be too easy, the precursor alone first goes on depositing at 225 °C in rev-vdW-DF2. Only bare C atoms and chains become graphite, so any other fragments can jam the face, and delay that by over 100 K. Growth counts as self-limited at 325 to 650 °C in r²SCAN+rVV10, though it's unlimited at a lower temperature. Only thresholds tell the two apart, so it may still rise in step with the dose. In rev-vdW-DF2 at 300 °C a dose converts or removes nearly all of the main solid in the one layer within reach, so with a deeper reach it might go on.", "rev-vdW-DF2": {"outcomes": {"50 °C": "no growth of Ni2Si", "75 to 100 °C": "no growth of Ni2Si, with solid SiC favoured", "125 to 150 °C": "no growth of Ni2Si, with solid Si3N4 favoured", "175 to 225 °C": "self-limited growth, off the film's composition, with solid Si3N4 favoured", "250 °C": "self-limited growth, off the film's composition, with solid Si3N4 favoured; the precursor by itself deposits more if its residues can form Ni3C (which is unstable to its elements at 300 °C, and so stands for an impure film)", "275 °C": "self-limited growth, off the film's composition", "300 °C": "self-limited growth, off the film's composition; a dose converts or removes nearly all of the main solid within reach, so the amounts may depend on that assumed depth", "325 to 650 °C": "self-limited growth, off the film's composition"}, "°C": [100, 150, 200, 250, 300, 350, 400], "Ni in a cycle": [0, 0.021, 0.74, 1.7, 4.8, 2.9, 1.7], "Si in a cycle": [0, 0.041, 1.3, 3.0, 9.3, 5.7, 3.4], "Ni from the precursor alone, with no sink for its carbon": [0, 0.0087, 0.014, 0.0081, 0, 0, 0], "the same if its residues can form solids": [0, 0.0087, 0.015, 0.81, 0, 0, 0], "Ni from the precursor alone, if its residues can form solids, and its carbon graphite, with no barrier": [0, 0.0087, 0.014, 1.5, 6.4, 20, 46], "atoms a nm² in a cycle with longer doses of Ni(iPr-dad)2": {"250 °C": {"times as long": [1, 10, 100, 1000], "Ni": [1.7, 6.0, 38, 160], "Si": [3.0, 11, 75, 310]}, "275 °C": {"times as long": [1, 10, 100], "Ni": [2.9, 17, 42], "Si": [5.3, 33, 83]}}, "still_changing_in_the_last_cycle": "100 to 150 °C", "C left in broken ligands by its first dose": [6.0, 10, 10, 5.5, 4.2, 8.7, 7.0], "at_150_°C_where_the_cycles_give_no_growth": {"left_on_each_nm2": {"Si*": 6.1, "SiCl*": 4.4, "CH2C(CH2)NC*": 2.8, "CN*": 0.26}, "most_limiting_step": "CH2C(CH2)NC* → CH2CCH2* + CN*, in the dose and purge of SiH2Cl2. Its barrier on the bare face is 1.39 eV. Made ten times faster both ways, it raises the growth a few cycles later from 0.02 to 0.068, the most of 31 tried that pile up no residue. Over the last 20 of 200 more cycles the mean growth is 0.077 with that haste, and 0.015 without."}}, "r²SCAN+rVV10": {"outcomes": {"50 to 100 °C": "no growth of Ni2Si, with solid SiC favoured", "125 to 200 °C": "no growth of Ni2Si, with solid Si3N4 favoured", "225 to 250 °C": "self-limited growth, off the film's composition, with solid Si3N4 favoured", "275 °C": "unlimited growth, off the film's composition, with solid C favoured", "300 °C": "unlimited growth, off the film's composition, with solid C favoured; the precursor by itself deposits more if its residues can form Ni3C (which is unstable to its elements at 300 °C, and so stands for an impure film)", "325 to 400 °C": "self-limited growth, off the film's composition", "425 to 650 °C": "self-limited growth, off the film's composition, with solid SiC favoured"}, "°C": [100, 150, 200, 250, 300, 350, 400], "Ni in a cycle": [0, 0, 0.03, 1.9, 3.1, 7.0, 6.2], "Si in a cycle": [0, 0, 0.06, 3.8, 6.1, 14, 12], "Ni from the precursor alone, with no sink for its carbon": [0, 0, 0, 0.13, 2.1, 0, 0], "the same if its residues can form solids": [0, 0, 0, 0.13, 2.6, 0, 0], "Ni from the precursor alone, if its residues can form solids, and its carbon graphite, with no barrier": [0, 0, 0, 0.16, 3.5, 20, 230], "still_changing_in_the_last_cycle": "75 and 175 °C", "C left in broken ligands by its first dose": [5.9, 11, 13, 12, 7.6, 11, 15], "at_200_°C_where_the_cycles_give_no_growth": {"left_on_each_nm2": {"Si*": 14, "CH2C(CH2)NC*": 3.1, "SiCl*": 0.5}, "most_limiting_step": "CH2C(CH2)NC* → CH2CCH2* + CN*, in the dose and purge of SiH2Cl2. Its barrier on the bare face is 1.46 eV. Made ten times faster both ways, it raises the growth a few cycles later from 0.03 to 0.18, the most of 39 tried that pile up no residue. Over the last 20 of 200 more cycles the mean growth is 0.2 with that haste, and 0.03 without."}}, "optB88-vdW": {"outcomes": {"50 to 75 °C": "no growth of Ni2Si", "100 to 150 °C": "no growth of Ni2Si, with solid Si3N4 favoured", "175 to 225 °C": "self-limited growth, off the film's composition, with solid Si3N4 favoured", "250 to 275 °C": "growth, off the film's composition; a dose converts or removes nearly all of the main solid within reach, so the amounts may depend on that assumed depth; the deposit rises steeply with a longer dose of Ni(iPr-dad)2, to several layers", "300 °C": "unlimited growth, off the film's composition, with solid C favoured; a dose converts or removes nearly all of the main solid within reach, so the amounts may depend on that assumed depth", "325 to 400 °C": "unlimited growth, off the film's composition, with solid C favoured", "425 °C": "unlimited growth, off the film's composition, with solid C favoured; the precursor by itself deposits more if its residues can form Ni3C (which is unstable to its elements at 300 °C, and so stands for an impure film)", "450 to 525 °C": "unlimited growth, off the film's composition, with solid C favoured; a dose converts or removes nearly all of the main solid within reach, so the amounts may depend on that assumed depth; the precursor by itself deposits more if its residues can form Ni3C (which is unstable to its elements at 300 °C, and so stands for an impure film)", "550 to 575 °C": "unlimited growth, off the film's composition, with solid C favoured; a dose converts or removes nearly all of the main solid within reach, so the amounts may depend on that assumed depth", "600 to 650 °C": "unlimited growth, off the film's composition, with solid C favoured; a dose converts or removes nearly all of the main solid within reach, so the amounts may depend on that assumed depth; the precursor by itself deposits more if its residues can form Ni3C (which is unstable to its elements at 300 °C, and so stands for an impure film)"}, "°C": [100, 150, 200, 250, 300, 350, 400], "Ni in a cycle": [0, 0.11, 2.0, 4.0, 44, 160, 250], "Si in a cycle": [0, 0.18, 2.9, 6.3, 86, 320, 510], "Ni from the precursor alone, with no sink for its carbon": [0.0063, 0, 0.29, 0, 0, 160, 250], "Ni from the precursor alone, if its residues can form solids, and its carbon graphite, with no barrier": [0.0063, 0, 0.21, 0, 0, 180, 350], "atoms a nm² in a cycle with longer doses of Ni(iPr-dad)2": {"225 °C": {"times as long": [1, 10, 100], "Ni": [2.1, 4.8, 29], "Si": [3.0, 7.4, 53]}, "250 °C": {"times as long": [1, 10, 100], "Ni": [4.0, 26, 210], "Si": [6.3, 48, 280]}, "275 °C": {"times as long": [1, 10, 100], "Ni": [14, 120, 990], "Si": [26, 230, 1100]}}, "C left in broken ligands by its first dose": [5.6, 11, 11, 8.3, 3.6, 2.5, 2.7], "at_150_°C_where_the_cycles_give_no_growth": {"left_on_each_nm2": {"SiCl*": 5.3, "Si*": 4.5, "CH2C(CH2)NC*": 2.1, "CN*": 0.48}, "most_limiting_step": "CH2C(CH2)NC* → CH2CCH2* + CN*, in the dose and purge of SiH2Cl2. Its barrier on the bare face is 1.32 eV. Made ten times faster both ways, it raises the growth a few cycles later from 0.11 to 0.29, the most of 35 tried that pile up no residue. Over the last 20 of 200 more cycles the mean growth is 0.27 with that haste, and 0.11 without."}}, "RPBE": {"outcomes": {"50 to 650 °C": "no growth of Ni2Si"}, "°C": [100, 150, 200, 250, 300, 350, 400], "Ni in a cycle": [0, 0, 0, 0, 0, 0, 0], "Si in a cycle": [0, 0, 0, 0, 0.005, 0.0059, 0.0082], "Ni from the precursor alone, with no sink for its carbon": [0, 0, 0, 0, 0, 0, 0], "Ni from the precursor alone, if its residues can form solids, and its carbon graphite, with no barrier": [0, 0, 0, 0, 0, 0, 0], "still_changing_in_the_last_cycle": "575 to 650 °C", "C left in broken ligands by its first dose": [0, 0, 0, 0, 0, 0, 0], "at_400_°C_where_the_cycles_give_no_growth": {"left_on_each_nm2": {"Si*": 12}, "most_limiting_step": "None was confirmed. Making SiCl3* + H* → SiHCl3* ten times faster both ways raises the growth a few cycles later from 4.3e-08 to 1.3e-06, the most of 21 tried that pile up no residue, but that gain fades. Over the last 20 of 200 more cycles the mean growth is -2.4e-08 with that haste, and 1.3e-07 without. No other step was followed so long."}}, "rev-vdW-DF2, if every adsorbate crowds every other": {"50 to 325 °C": "no growth of Ni2Si", "350 °C": "no growth of Ni2Si; the precursor by itself deposits more if its residues can form Ni3C (which is unstable to its elements at 300 °C, and so stands for an impure film)", "375 to 500 °C": "no growth of Ni2Si", "525 to 600 °C": "no growth of Ni2Si; the precursor by itself deposits more if its residues can form Ni3C (which is unstable to its elements at 300 °C, and so stands for an impure film)", "625 to 650 °C": "no growth of Ni2Si"}, "rev-vdW-DF2, if a metal atom can join or leave the film with one halogen, as at a kink": {"50 °C": "no growth of Ni2Si", "75 to 100 °C": "no growth of Ni2Si, with solid SiC favoured", "125 to 150 °C": "no growth of Ni2Si, with solid Si3N4 favoured", "175 to 225 °C": "self-limited growth, off the film's composition, with solid Si3N4 favoured", "250 °C": "self-limited growth, off the film's composition, with solid Si3N4 favoured; the precursor by itself deposits more if its residues can form Ni3C (which is unstable to its elements at 300 °C, and so stands for an impure film)", "275 °C": "self-limited growth, off the film's composition", "300 °C": "self-limited growth, off the film's composition; a dose converts or removes nearly all of the main solid within reach, so the amounts may depend on that assumed depth", "325 to 650 °C": "self-limited growth, off the film's composition"}}, "one_simulated_cycle": {"about": "Cycle 5 of rev-vdW-DF2's simulation at 300 °C, on each nm². Only the largest amounts are given.", "doses": [{"dose": "Ni(iPr-dad)2", "gases_given_off_less_taken_up": {"H2(g)": 19, "HCN(g)": 15, "CH3CHCH2(g)": 7.1, "CH2CCH2(g)": 6.9, "Ni(iPr-dad)2(g)": -4.8, "iPr-dad(g)": 2.0, "C2H2(g)": 0.035}, "left_after_its_purge": {"Si*": 13, "C2*": 2.0, "CN*": 0.2, "SiCl*": 0.055}, "change_in_solids": {"NiSi(s)": 9.2, "NiSi2(s)": -4.4}}, {"dose": "SiH2Cl2", "gases_given_off_less_taken_up": {"SiH2Cl2(g)": -95000, "H2(g)": 95000, "SiCl2(g)": 95000, "SiHCl3(g)": 18, "C2H4(g)": 2.0, "HCl(g)": 0.25, "HCN(g)": 0.086}, "left_after_its_purge": {"Si*": 14, "CN*": 0.12, "SiCl*": 0.068}, "change_in_solids": {"NiSi2(s)": 8.9, "NiSi(s)": -8.9}}]}, "simulated_window_up_to_400_°C": {"rev-vdW-DF2": "none", "r²SCAN+rVV10": "none", "optB88-vdW": "none", "RPBE": "none", "agreement": "No functional has one.", "rev-vdW-DF2, if every adsorbate crowds every other": "none", "rev-vdW-DF2, if the steps whose tops weren't found have no barrier": "none", "rev-vdW-DF2, if a metal atom can join or leave the film with one halogen, as at a kink": "none", "self-limited growth, without the window's other conditions": {"rev-vdW-DF2": "175 to 400 °C", "r²SCAN+rVV10": "225 to 250 and 325 to 400 °C", "optB88-vdW": "175 to 225 °C", "RPBE": "none"}}}